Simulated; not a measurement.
{"title": "Ni dissolved in CsCl-type RuSi", "series": ["Guests in CsCl-type RuSi, between the sites", "Guests in CsCl-type RuSi, on the Ru site", "Guests in CsCl-type RuSi, on the Si site", "Ni in silicides, between the sites", "Ni in silicides, on a metal's site", "Ni in silicides, on a non-metal's site"], "method": "Plane-wave PAW DFT in our DFT code, in a neutral periodic cell of the ideal crystal, of fixed size, at 0 K, with no zero-point energy or spin–orbit coupling. The learned potential PET-OMat-S 1.0 proposed starting structures, and gives none of the values. r²SCAN relaxed them with quicker settings: a 2×2×2 k-mesh, a smearing of 0.2 eV, coarser grids, larger cores for a host's late metals, and plane waves that fade out around 390 eV. r²SCAN's energies are single points at those structures, on a 6×6×6 mesh (interpolated from a coarser one) with that cutoff at 510 eV and a search for lower electronic and magnetic states, and are extrapolated from a smearing of 0.1 eV to none. PBEsol, RPBE and optB86b-vdW gave single points on the coarse mesh, with spin only where r²SCAN has moments and with those structures stretched to each one's own lattice, and take r²SCAN's correction for the mesh.", "definitions": "A solution energy is that of putting one guest atom in the crystal, and is positive where that costs energy. The guest comes from face-centred cubic Ni, whose atoms' moments, in μB, are 0.7 in r²SCAN, 0.6 in PBEsol, 0.7 in RPBE and 0.6 in optB86b-vdW. A removed host atom goes to a reservoir at either of two limits. Each is where the host meets that pure element (hexagonal close-packed Ru; diamond-cubic Si) or, if that comes first, where the other element's vacancies cost nothing. Each method has its own limits, which are named as in r²SCAN. These are outer bounds, which ignore antisites, the host's other compounds and any that the guest would form. A relaxation volume is by how much the defect would swell a free crystal, from the cell's pressure. The strain energy is roughly what that swelling would take off the solution energy, and hasn't been taken off. A route's highest saddle includes the making of any vacancy, and so is its activation energy in equilibrium, along its easiest direction. Routes and sites that aren't listed aren't compared, and may be lower.", "known_errors": "These solution energies haven't been checked against measurements. Interstitials' barriers in compounds haven't been checked against measurements. In compounds, activation energies were on average 51% off the measured ones, and 9 of 10 were too high. That misses our mark for the values. In tests, a final mesh 1.6 times as dense moved 9 solution energies by 0.03 eV on average (0.9% of their size, and 0.06 eV at most). Cells of twice the size moved 15 solution energies by 0.05 eV on average (1.4% of their size, and 0.19 eV at most). VASP in our DFT code's place moved 9 solution energies by 0.01 eV on average (0.3% of their size, and 0.03 eV at most).", "doubts": ["Some of these results are doubtful; see the notes after them."], "host": {"name": "CsCl-type RuSi", "structure": "CsCl type", "space_group": "Pm-3m (221)", "r²SCAN lattice constants, Å": [2.914, 2.914, 2.914], "r²SCAN bulk modulus, GPa": 279, "supercell": "108 sites, at least 12.36 Å from their images", "formation energy, eV per atom": {"r²SCAN": -0.65, "PBEsol": -0.71, "RPBE": -0.6, "optB86b-vdW": -0.59}, "r²SCAN mean Bader charges, e": {"Ru": -0.78, "Si": 0.78}, "r²SCAN chemical potentials, in eV from the pure elements'": {"Si-rich": {"Ru": -1.3, "Si": 0.0}}}, "sites": {"on the Ru site": {"solution energy, eV": {"against pure Ru": {"r²SCAN": 1.59, "PBEsol": 1.37, "RPBE": 1.36, "optB86b-vdW": 1.36}, "Ru-rich (where Si vacancies cost nothing)": {"PBEsol": 0.86, "RPBE": 0.63, "optB86b-vdW": 0.78}, "Si-rich": {"r²SCAN": 0.3, "PBEsol": -0.06, "RPBE": 0.16, "optB86b-vdW": 0.18}}, "in r²SCAN": {"guest's nearest atoms' distances, Å": {"Si": [2.5, 2.5, 2.5, 2.5, 2.5, 2.51, 2.51, 2.51], "Ru": [2.89, 2.89, 2.89, 2.89, 2.9, 2.9]}, "guest's Bader charge, e": -0.22, "guest's Bader volume, Å³": 11.0, "guest's moment, μB": 0.47, "relaxation volume, Å³": -1.5, "those distances in the perfect crystal, Å": {"Si": [2.52, 2.52, 2.52, 2.52, 2.52, 2.52, 2.52, 2.52], "Ru": [2.91, 2.91, 2.91, 2.91, 2.91, 2.91]}, "guest's distance from the site, Å": 0.0, "largest move of a host atom, Å": 0.03, "strain energy of the fixed cell, eV": 0.0, "atoms around the guest (x y z from it, Å)": "Si 1.45 1.45 1.45; Si 1.45 1.45 -1.45; Si 1.45 -1.45 1.45; Si -1.45 1.45 -1.45; Si -1.45 1.45 1.45; Si 1.45 -1.45 -1.45; Si -1.45 -1.45 1.45; Si -1.45 -1.45 -1.45; Ru 2.89 0.00 0.00; Ru 0.00 2.89 0.00; Ru -2.89 0.00 0.00; Ru 0.00 -2.89 0.00; Ru 0.00 0.00 2.90; Ru 0.00 0.00 -2.90"}}, "on the Si site": {"solution energy, eV": {"against pure Si": {"r²SCAN": 0.76, "PBEsol": 1.11, "RPBE": 0.88, "optB86b-vdW": 0.85}, "Ru-rich (where Si vacancies cost nothing)": {"PBEsol": 0.19, "RPBE": 0.41, "optB86b-vdW": 0.25}, "Si-rich": {"r²SCAN": 0.76, "PBEsol": 1.11, "RPBE": 0.88, "optB86b-vdW": 0.85}}, "in r²SCAN": {"guest's nearest atoms' distances, Å": {"Ru": [2.57, 2.57, 2.57, 2.57, 2.57, 2.57, 2.57, 2.57], "Si": [2.86, 2.86, 2.86, 2.86, 2.86, 2.86]}, "guest's Bader charge, e": 0.2, "guest's Bader volume, Å³": 9.8, "guest's moment, μB": 0.88, "relaxation volume, Å³": -1.6, "those distances in the perfect crystal, Å": {"Ru": [2.52, 2.52, 2.52, 2.52, 2.52, 2.52, 2.52, 2.52], "Si": [2.91, 2.91, 2.91, 2.91, 2.91, 2.91]}, "guest's distance from the site, Å": 0.0, "largest move of a host atom, Å": 0.05, "strain energy of the fixed cell, eV": 0.0, "atoms around the guest (x y z from it, Å)": "Ru 1.48 1.48 1.48; Ru -1.48 -1.48 -1.48; Ru 1.48 1.48 -1.48; Ru -1.48 1.48 1.48; Ru 1.48 -1.48 -1.48; Ru -1.48 -1.48 1.48; Ru -1.48 1.48 -1.48; Ru 1.48 -1.48 1.48; Si 0.00 0.00 2.86; Si 0.00 0.00 -2.86; Si 2.86 0.00 0.00; Si 0.00 2.86 0.00; Si 0.00 -2.86 0.00; Si -2.86 0.00 0.00"}}, "added, as an interstitial": {"solution energy, eV": {"r²SCAN": 5.71, "PBEsol": 5.57, "RPBE": 5.26, "optB86b-vdW": 5.23}, "in r²SCAN": {"form": "The guest lies off the sites, 1.53 Å from the nearest.", "guest's nearest atoms' distances, Å": {"Si": [2.02, 2.03], "Ru": [2.11, 2.33, 2.33, 2.56]}, "guest's Bader charge, e": -1.01, "guest's Bader volume, Å³": 11.5, "guest's moment, μB": 0.0, "relaxation volume, Å³": 20.5, "atoms around the guest (x y z from it, Å)": "Si 0.44 -0.44 -1.93; Si 0.44 -0.44 1.93; Ru -1.49 1.50 0.00; Ru -1.24 -1.97 0.00; Ru 1.97 1.24 0.00; Ru 1.81 -1.81 0.00; Si -2.58 -0.32 -1.40; Si -2.59 -0.32 1.40; Si 0.32 2.59 -1.40; Si 0.32 2.59 1.40; Ru -1.14 1.14 -2.90; Ru -1.14 1.14 2.90"}}}, "compared": {"Ru-rich (where Si vacancies cost nothing)": {"lowest of these sites": {"r²SCAN": "Si site", "PBEsol": "Si site", "RPBE": "Si site", "optB86b-vdW": "Si site"}, "each route's highest saddle over the guest on its lowest site, eV": {"as an interstitial": {"r²SCAN": 5.57, "PBEsol": 5.75, "RPBE": 5.19, "optB86b-vdW": 5.37}, "by Ru vacancies": {"r²SCAN": 4.43, "PBEsol": 5.56, "RPBE": 4.41, "optB86b-vdW": 5.02}, "by Si vacancies": {"r²SCAN": 3.1, "PBEsol": 3.14, "RPBE": 2.75, "optB86b-vdW": 2.81}}, "lowest of these routes": {"r²SCAN": "by Si vacancies", "PBEsol": "by Si vacancies", "RPBE": "by Si vacancies", "optB86b-vdW": "by Si vacancies"}}, "Si-rich": {"lowest of these sites": {"r²SCAN": "Ru site", "PBEsol": "Ru site", "RPBE": "Ru site", "optB86b-vdW": "Ru site"}, "each route's highest saddle over the guest on its lowest site, eV": {"as an interstitial": {"r²SCAN": 5.76, "PBEsol": 6.0, "RPBE": 5.44, "optB86b-vdW": 5.44}, "by Ru vacancies": {"r²SCAN": 4.09, "PBEsol": 3.97, "RPBE": 3.72, "optB86b-vdW": 3.89}, "by Si vacancies": {"r²SCAN": 3.83, "PBEsol": 5.22, "RPBE": 3.95, "optB86b-vdW": 4.09}}, "lowest of these routes": {"r²SCAN": "by Si vacancies", "PBEsol": "by Ru vacancies", "RPBE": "by Ru vacancies", "optB86b-vdW": "by Ru vacancies"}}}, "notes_on_the_results": {"doubts": ["In r²SCAN the guest and a vacancy on the Si sites still repel by 0.34 eV when 5.05 Å apart. If that comes from the cell's size, that site's solution, binding and activation energies are off by up to as much.", "The route by Ru vacancies has doubts, which its own record lists.", "The route by Si vacancies has doubts, which its own record lists."]}, "run_times": ["r²SCAN relaxation of the perfect supercell, in our DFT code (108 atoms): 90 s on 16 vCPUs (Intel Xeon).", "r²SCAN single points at the full cutoff, on the fine mesh with a search for lower electronic states, and on the coarse mesh, in our DFT code, 7 runs (108 to 109 atoms): 36 to 66 s each on one H100.", "single points in PBEsol, RPBE, optB86b-vdW, in our DFT code, 4 runs (108 to 109 atoms): 10 to 40 s each on one H100.", "relaxations of a reference crystal or molecule in each functional, in our DFT code, 8 runs (1 to 8 atoms): 6 to 19 s each on 8 vCPUs (AMD EPYC).", "a search for single sites' forms with the learned potential PET-OMat-S 1.0, which only proposes structures, 2 runs (108 atoms): 34 to 38 s each on 4 vCPUs (Intel Xeon).", "r²SCAN relaxations of one site, in our DFT code, 2 runs (108 atoms): 245 to 248 s each on 8 vCPUs (AMD EPYC 9755).", "a search for forms and paths with the learned potential PET-OMat-S 1.0, which only proposes structures (109 atoms): 1,551 s on 8 vCPUs (AMD EPYC).", "a stretch of the search for the lowest path, which is many r²SCAN relaxations and elastic bands, in our DFT code (109 atoms): 97 s on one H100."]}